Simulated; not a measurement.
{"formula": "AlAs", "space_group": "F-43m", "property": "a dopant's or impurity's charge states, levels and formation energy", "of": {"defect": "Ag on Al's site"}, "series": ["Guests on Al's site in AlAs (F-43m)", "Ag on Al's site in different crystals"], "results": {"r²SCAN": {"method": {"name": "r²SCAN supercell at one k-point, searched from several starting structures in PBEsol, corrected for its size, and set against HSE06's band edges, with the energies of the states that are stable or nearly so from a larger supercell of 128 atoms", "program": "VASP 6.6.1 for the supercells and the alignment of the band edges, and our DFT code for the host's permittivities, gap in HSE06 and competing phases, with our own scripts for the search, the relaxations and the size correction", "known_error": "As it's run here, against 33 measured levels of 4d and 5d metals on a site (21 in Si or Ge), this method was 0.18 eV off on average, or 14% of the gap (35% at worst), and mostly too high, where guessing mid-gap is 26% off. Any that it didn't find in the gap (5) count as at its edge. That passed our mark. The tests of the method as it's run here weren't blind: the calculation, and our rules for which values count, were refined after results on those cases had been seen, though nothing was fitted to them. Localised holes have come out as much as 0.8 eV too deep, which for Zn in Ga₂O₃ was 108% of the measured depth. Formation energies were checked only for 8 interstitial 3d metals in Si, and were 0.43 eV (16%) from measured ones on average, and mostly too low.", "formation_energies": "They are VASP's, all raised by 0.02 eV, which is our DFT code's difference from it on single points at a charge of −2, each with its own elements. That is because VASP's PAW files here are lighter."}, "values": {"host_band_gap_in_HSE06_eV": 2.09, "stable_charges": [0, -1, -2], "transition_levels": [{"charges": "0/-1", "above_valence_band_eV": null, "below_conduction_band_eV": null}, {"charges": "-1/-2", "rests_on": "the carrier's orbital in the distorted cell without it, which avoids self-interaction", "above_valence_band_eV": 1.34, "below_conduction_band_eV": 0.75, "kind": "hole localised at the defect"}], "formation_energy_with_fermi_level_at_valence_band_top_eV": {"0": 1.93, "-1": 2.67, "-2": 4.01}, "formation_energy_with_fermi_level_in_mid_gap_eV": 1.63, "growth_for_these_energies": {"favours_the_defect": "most", "chemical_potentials_from_elements_at_0_K_eV": {"Ag": 0.0, "Al": -1.25}, "in_equilibrium_with": ["elemental Ag", "elemental As"]}, "unpaired_electrons": {"0": 2, "-1": 1, "-2": 0}}, "bader_charges": {"method": "Bader's partition of r²SCAN's density in our DFT code, on VASP's structures and spins, in units of e. They are usually much smaller than formal charges.", "by_the_cell's_charge": {"0": {"guest": 0.12, "atom_that_it_replaces": 2.11, "nearest_neighbours": [{"element": "As", "count": 4, "mean_charge": -1.66, "in_the_perfect_crystal": -2.11}]}, "−2": {"guest": 0.05, "atom_that_it_replaces": 2.11, "nearest_neighbours": [{"element": "As", "count": 4, "mean_charge": -1.91, "in_the_perfect_crystal": -2.11}]}}}, "second_code": {"method": "Our DFT code repeated the stable states in r²SCAN as single points on VASP's structures and spins, with its own PAW files and its own energies of the elements. It then searched each for a lower electronic state, with the spin free and the atoms held. The structures, the band edges, any change in a larger supercell and any hydrogen-like estimate are taken from the first calculation, so those aren't checked. For a localised carrier only the closed shell at its structure was repeated, since its energy is taken from that.", "levels_above_valence_band": {"(−1/−2)": {"VASP_eV": 1.34, "dft_eV": 1.33, "difference_as_percent_of_the_gap": -0.5}}, "formation_energy_from_the_elements_in_mid_gap": {"VASP_eV": 2.86, "dft_eV": 2.88, "difference_as_percent": 0.8}, "search_by_charge": {"0": "It found no state more than 0.05 eV lower.", "−2": "It found no state more than 0.05 eV lower."}}}, "HSE06": {"method": {"name": "HSE06 supercell at one k-point, with the atoms relaxed from where r²SCAN left them after a search in PBEsol, and from its own state with a further hole, and corrected for its size, with r²SCAN's changes of energy in a larger supercell of 128 atoms", "program": "Our DFT code, after the semilocal runs in VASP 6.6.1, with our own scripts for the search, the relaxations and the size correction", "known_error": "As it's run here, against 33 measured levels of 4d and 5d metals on a site (21 in Si or Ge), this method was 0.12 eV off on average, or 10% of the gap (32% at worst), and mostly too high, where guessing mid-gap is 26% off. Any that it didn't find in the gap (6) count as at its edge. That passed our mark. The tests of the method as it's run here weren't blind: the calculation, and our rules for which values count, were refined after results on those cases had been seen, though nothing was fitted to them. It usually binds a localised hole less deeply than the study in r²SCAN does."}, "values": {"host_band_gap_eV": 2.09, "stable_charges": [0, -1, -2], "further_charges_may_be_stable": true, "transition_levels": [{"charges": "0/-1", "above_valence_band_eV": 0.76, "below_conduction_band_eV": 1.33}, {"charges": "-1/-2", "above_valence_band_eV": 1.1, "below_conduction_band_eV": 0.98}], "capture_of_a_carrier": {"charge_before": -1, "captures": "electron", "zero_phonon_line_eV": 0.98, "relaxation_energy_eV": 0.19, "mean_phonon_energy_meV": 40, "huang_rhys_factor": 4.7, "classical_barrier_to_nonradiative_capture_eV": 0.84, "emission_peak_if_radiative_eV": 0.8, "emission_width_at_300_K_eV": 0.25}}}, "DD-RSH-CAM": {"method": {"name": "DD-RSH-CAM supercell at one k-point, with the atoms relaxed from where r²SCAN left them after a search in PBEsol, and corrected for its size, with r²SCAN's changes of energy in a larger supercell of 128 atoms", "program": "Our DFT code, after the semilocal runs in VASP 6.6.1, with our own scripts for the search, the relaxations and the size correction", "known_error": "As it's run here, against 31 measured levels of 4d and 5d metals on a site (21 in Si or Ge), this method was 0.17 eV off on average, or 13% of the gap (32% at worst), and mostly too high, where guessing mid-gap is 25% off. Any that it didn't find in the gap (6) count as at its edge. That passed our mark. It gave no value for 2 more. The tests of the method as it's run here weren't blind: the calculation, and our rules for which values count, were refined after results on those cases had been seen, though nothing was fitted to them. Localised holes have come out over 1 eV too deep, which for Li in MgO is over 150% of the measured depth."}, "values": {"stable_charges": null, "transition_levels": null}}}, "agreement": "The functionals r²SCAN and HSE06 agree that this defect can turn negative (an acceptor level), and that it is stable at a charge of 0, −1 and −2. A level counts here however deep it is, and needn't dope the crystal. Further charges may be stable in HSE06. The defect has no settled list of charges in DD-RSH-CAM. The one level that can be compared is (−1/−2): r²SCAN and HSE06 put it 64% and 53% of the way up their gaps, and differ by 11% of the gap. Levels that aren't settled in r²SCAN and DD-RSH-CAM are left out of this comparison, and may differ more. These results aren't independent: the hybrids start from r²SCAN's structures and spins, from each other's, or from their own with a further hole, and try no other charge, and r²SCAN takes HSE06's band edges. At a charge of +1 their spins differ, with a net moment of 1 μB in r²SCAN, 3 μB in HSE06 and 1 μB in DD-RSH-CAM.", "formation_energy_from_the_elements_in_mid_gap": {"about": "The guest comes from its element at 0 K, and any atom that it replaces returns to its own, so no compound limits their chemical potentials. The Fermi level is in the middle of HSE06's gap, and each method has its own lowest charge there. The elements have r²SCAN's structures and magnetic orders in each method, but for weak moments and moves worth under 0.05 eV, and any change that r²SCAN found in a larger supercell is added in each, unless the notes on HSE06 say otherwise. Unless it's noted otherwise, the r²SCAN and rev-vdW-DF2 values are VASP's, shifted by our DFT code's difference from it on single points in r²SCAN. The HSE06 value comes from the same code and supercells as its levels, with no dispersion forces. The rev-vdW-DF2 value comes from single points in VASP on r²SCAN's structures and spins, at each charge within 0.5 eV of the lowest in r²SCAN. HSE06's and rev-vdW-DF2's formation energies haven't been checked against measurements.", "r²SCAN": {"program": "VASP, shifted towards our DFT code", "charge": -1, "energy_eV": 2.88}, "HSE06": {"program": "our DFT code", "charge": -1, "energy_eV": 3.0, "by_charge_with_fermi_level_at_valence_band_top_eV": {"0": 3.29, "−1": 4.05, "−2": 5.15}}, "rev-vdW-DF2": {"no_value": "In r²SCAN the state in mid-gap has a localised carrier that this functional isn't expected to hold, so it wasn't run."}, "agreement": {"on_the_sign": "they agree", "spread_eV": 0.12, "spread_as_percent_of_the_mean_size": 4}}, "explaining_quantities": {"about": "These are for the first supercell, and the charges that came out stable, except those whose energy is only an estimate. Each functional relaxes from the last one's structure, and stops once it's predicted to gain under 8 meV more (16 in r²SCAN, after its first step), so distances may be a few hundredths of an Å off its own minimum, or still the last one's. One k-point can split bonds that should be equal, by as much as 6% for a soft centre in a narrow gap, and so a splitting of that size doesn't show a real distortion. A guest's move off its site may be false too. Orbitals are Kohn–Sham ones at the supercell's one k-point, which misses the band edges, and count from that functional's own valence-band top with no correction for the cell's charge, so they aren't transition levels. The nearest atoms needn't all be bonded.", "host_band_edges_on_r²SCAN's_structure_with_the_mean_potentials_aligned": {"r²SCAN": {"valence_band_top_eV": 0.0, "conduction_band_bottom_eV": 1.81}, "HSE06": {"valence_band_top_eV": -0.24, "conduction_band_bottom_eV": 1.85}}, "host_static_permittivity_in_r²SCAN_principal_values": [10.2, 10.2, 10.2], "r²SCAN": {"moments_and_shares": "within VASP's atomic spheres", "nearest_atoms_of_the_replaced_atom_Å": {"As": [2.46, 2.46, 2.46, 2.46]}, "by_charge": {"0": {"nearest_atoms_Å": {"As": [2.53, 2.54, 2.6, 2.6]}, "guest_off_its_site_Å": 0.05, "largest_move_of_a_host_atom_Å": 0.14, "the_cell's_moment_μB": 2, "moment_on_the_guest_μB": 0.22, "highest_filled_orbital": {"eV": 0.17, "percent_on_the_guest": 14}, "lowest_empty_orbital": {"eV": 0.47, "percent_on_the_guest": 24}}, "-1": {"nearest_atoms_Å": {"As": [2.52, 2.52, 2.55, 2.56]}, "guest_off_its_site_Å": 0.03, "largest_move_of_a_host_atom_Å": 0.1, "percent_of_the_trapped_carrier_on_the_guest": 28}, "-2": {"nearest_atoms_Å": {"As": [2.52, 2.52, 2.55, 2.55]}, "guest_off_its_site_Å": 0.06, "largest_move_of_a_host_atom_Å": 0.09, "the_cell's_moment_μB": 0, "highest_filled_orbital": {"eV": 0.82, "percent_on_the_guest": 28}, "lowest_empty_orbital": {"eV": 2.43, "percent_on_the_guest": 1}}}}, "HSE06": {"moments_and_shares": "Hirshfeld's and Voronoi's, in our DFT code", "nearest_atoms_of_the_replaced_atom_Å": {"As": [2.46, 2.46, 2.46, 2.46]}, "by_charge": {"0": {"no_atom_moved_in_this_functional": true, "nearest_atoms_Å": {"As": [2.53, 2.54, 2.6, 2.6]}, "guest_off_its_site_Å": 0.05, "largest_move_of_a_host_atom_Å": 0.14, "the_cell's_moment_μB": 2, "moment_on_the_guest_μB": 0.3, "highest_filled_orbital": {"eV": 0.08, "percent_on_the_guest": 7}, "lowest_empty_orbital": {"eV": 0.79, "percent_on_the_guest": 16}}, "-1": {"no_atom_moved_in_this_functional": true, "nearest_atoms_Å": {"As": [2.52, 2.52, 2.55, 2.56]}, "guest_off_its_site_Å": 0.03, "largest_move_of_a_host_atom_Å": 0.1, "the_cell's_moment_μB": 1, "moment_on_the_guest_μB": 0.16, "highest_filled_orbital": {"eV": 0.37, "percent_on_the_guest": 16}, "lowest_empty_orbital": {"eV": 1.1, "percent_on_the_guest": 16}}, "-2": {"nearest_atoms_Å": {"As": [2.51, 2.51, 2.53, 2.54]}, "guest_off_its_site_Å": 0.06, "largest_move_of_a_host_atom_Å": 0.09, "the_cell's_moment_μB": 0, "highest_filled_orbital": {"eV": 0.65, "percent_on_the_guest": 16}, "lowest_empty_orbital": {"eV": 2.74, "percent_on_the_guest": 0}}}}, "DD-RSH-CAM": {"moments_and_shares": "Hirshfeld's and Voronoi's, in our DFT code", "nearest_atoms_of_the_replaced_atom_Å": {"As": [2.46, 2.46, 2.46, 2.46]}, "by_charge": {"+1": {"is_settled": false, "nearest_atoms_Å": {"As": [2.53, 2.56, 2.63, 2.63]}, "guest_off_its_site_Å": 0.02, "largest_move_of_a_host_atom_Å": 0.17, "the_cell's_moment_μB": 1, "moment_on_the_guest_μB": 0.16, "highest_filled_orbital": {"eV": -0.04, "percent_on_the_guest": 12}, "lowest_empty_orbital": {"eV": 0.65, "percent_on_the_guest": 9}}, "0": {"is_settled": false, "nearest_atoms_Å": {"As": [2.54, 2.55, 2.62, 2.62]}, "guest_off_its_site_Å": 0.06, "largest_move_of_a_host_atom_Å": 0.14, "the_cell's_moment_μB": 2, "moment_on_the_guest_μB": 0.27, "highest_filled_orbital": {"eV": 0.06, "percent_on_the_guest": 6}, "lowest_empty_orbital": {"eV": 0.98, "percent_on_the_guest": 14}}, "-1": {"is_settled": false, "no_atom_moved_in_this_functional": true, "nearest_atoms_Å": {"As": [2.52, 2.53, 2.57, 2.57]}, "guest_off_its_site_Å": 0.03, "largest_move_of_a_host_atom_Å": 0.11, "the_cell's_moment_μB": 1, "moment_on_the_guest_μB": 0.15, "highest_filled_orbital": {"eV": 0.4, "percent_on_the_guest": 14}, "lowest_empty_orbital": {"eV": 1.29, "percent_on_the_guest": 14}}, "-2": {"is_settled": false, "nearest_atoms_Å": {"As": [2.51, 2.52, 2.54, 2.54]}, "guest_off_its_site_Å": 0.06, "largest_move_of_a_host_atom_Å": 0.1, "the_cell's_moment_μB": 0, "highest_filled_orbital": {"eV": 0.64, "percent_on_the_guest": 14}, "lowest_empty_orbital": {"eV": 2.87, "percent_on_the_guest": 0}}}}}, "structure": {"host": {"relaxed_in": "r²SCAN", "relaxed_by": "our DFT code", "cell": {"a": 5.679}, "sites": [["Al", "4a", 0, 0, 0], ["As", "4c", 0.25, 0.25, 0.25]], "starting_structure": "a measured one from the Crystallography Open Database"}, "defect_in_r²SCAN": {"supercell_vectors_Å": [[-8.518, 0.0, 8.518], [0.0, 8.518, 8.518], [-8.518, 8.518, 0.0]], "the_16_nearest_atoms_from_the_guest_by_charge_Å": {"0": [["As", -1.5, 1.37, -1.51], ["As", 1.51, 1.37, 1.52], ["As", -1.47, -1.54, 1.49], ["As", 1.48, -1.54, -1.48], ["Al", -2.83, 2.77, -0.03], ["Al", 2.84, 2.77, 0.0], ["Al", 0.01, 2.77, 2.84], ["Al", -0.03, 2.77, -2.84], ["Al", -2.85, -0.02, 2.85], ["Al", 2.84, -0.02, -2.85], ["Al", -2.86, -0.05, -2.87], ["Al", -2.85, -2.89, -0.03], ["Al", 2.88, -0.07, 2.88], ["Al", -0.02, -2.89, -2.86], ["Al", 2.86, -2.9, 0.02], ["Al", 0.02, -2.9, 2.86]], "-1": [["As", -1.45, 1.43, -1.48], ["As", 1.48, 1.43, 1.46], ["As", -1.43, -1.55, 1.44], ["As", 1.45, -1.54, -1.45], ["Al", -2.8, -0.04, 2.8], ["Al", -2.81, 2.8, -0.05], ["Al", 0.06, 2.81, 2.82], ["Al", 2.82, -0.03, -2.82], ["Al", -0.03, 2.81, -2.83], ["Al", 2.83, 2.81, 0.04], ["Al", -2.82, 0.01, -2.84], ["Al", 2.84, 0.01, 2.83], ["Al", -2.83, -2.89, -0.01], ["Al", 0.01, -2.89, 2.84], ["Al", 2.85, -2.88, 0.0], ["Al", 0.01, -2.89, -2.85]], "-2": [["As", -1.47, 1.42, -1.47], ["As", 1.48, 1.42, 1.48], ["As", -1.45, -1.51, 1.46], ["As", 1.46, -1.51, -1.45], ["Al", -2.82, 2.77, -0.04], ["Al", -0.04, 2.77, -2.83], ["Al", 0.05, 2.77, 2.83], ["Al", 2.84, 2.77, 0.05], ["Al", -2.82, -0.02, -2.82], ["Al", -2.82, -0.1, 2.83], ["Al", 2.83, -0.02, 2.83], ["Al", 2.83, -0.1, -2.83], ["Al", -2.82, -2.88, 0.05], ["Al", 0.05, -2.88, -2.82], ["Al", -0.04, -2.88, 2.82], ["Al", 2.83, -2.88, -0.05]]}}}, "notes": {"on all the methods": ["Charges from +2 to −4 were calculated, in a supercell of 54 atoms whose images lie 12.0 Å apart. There, at one mean-value k-point, away from Γ, VASP relaxed 49 defect structures with PBEsol, and then, with r²SCAN, the best at each charge that the defect held. A relaxation stops, often at its first step in the second functional, once it is predicted to gain under 4 meV more in the first or 8 meV in the second (16 after its first step), and that gain is counted. One that runs out of steps may have up to 50 meV left. The size correction (after Kumagai and Oba) uses a static permittivity of 10.3. Of the structures in PBEsol, 28 began from random distortions, at charges of +2, +1, 0, −1 and −2. Where PBEsol left other forms near the best there, the lowest few were relaxed in r²SCAN too. That stage found no clearly lower state that is counted.", "Every value leaves out spin–orbit coupling, which in r²SCAN narrows the host's gap by 0.09 eV (5%).", "The host was relaxed with its symmetry kept. On a coarser k-mesh that both codes took, VASP's gap with the supercell's PAW files differs from our DFT code's in HSE06 by +0.011 eV (+0.5%), and in DD-RSH-CAM by +0.055 eV (+2.5%). The conduction-band bottom is set by our DFT code's gap, so depths below it from VASP's cells would change by as much against VASP's own.", "DD-RSH-CAM's share of exact exchange comes from the electronic permittivity in r²SCAN, and wasn't made self-consistent. Fitted to the screening in the random-phase approximation on r²SCAN's bands, its inverse range is 1.19 Å⁻¹.", "The search can still miss a lower structure. In 91 settled defects of a random sample, twelve further random starting structures at each charge that they held lowered the least energy at some Fermi level by over 0.1 eV in 11, in r²SCAN's first supercell. The median of those falls was 0.4 eV (17% of the gap), and the largest 1.9 eV. Counting unstable charges too, 27 of 424 states fell by over 0.1 eV. This record's values include no such further random structures.", "To scale any error here, 0.1 eV is 4.8% of this crystal's gap in HSE06. The tests and other runs of ours that the methods' notes cite mostly used earlier builds of the programs."], "on r²SCAN": ["Aligned by the mean electrostatic potential, HSE06's valence-band top lies 0.24 eV below r²SCAN's, and its conduction-band bottom 0.05 eV above r²SCAN's, whose gap is 1.81 eV with the supercell's settings. Unless it is said below, a deep level stays put while those edges move, so its depth changes by that edge's shift.", "With r²SCAN, VASP also relaxed the states that are stable or nearly so in a larger supercell, of 128 atoms whose images lie 16.1 Å apart, and corrected them likewise. That changed their energies by +0.09 eV at +2, +0.17 eV at +1, +0.10 eV at 0, +0.06 eV at −1, +0.13 eV at −1 with the hole trapped and −0.08 eV at −2. The results include those changes, while the structures are the first cell's. Any other charge takes the change of the nearest one that was repeated without a trapped carrier. Counting from the valence-band top, the first cell alone gave (0/−1) unsettled at 0.71 eV; (−1/−2) at 1.55 eV. A still larger cell might move (−1/−2) and the formation energy by up to as much again, either way.", "The level (0/−1) isn't settled, since if the localised hole comes out too deep, it comes out too near the valence band. The crossing (0/−2) doesn't depend on that, and lies 1.04 eV above the valence-band top. At the level (−1/−2) the hole is localised on and around one Ag (one with 4 As neighbours). Its energy is taken from the orbital that it empties, in the distorted cell with that orbital filled, since r²SCAN would spread it out, and moves with the valence-band top from r²SCAN to HSE06. No positive state was found to be stable in the gap (though the crossing (+1/0) lies only 0.23 eV inside the valence band).", "At a charge of −2, it has 4 As at 2.52 to 2.55 Å, where Al had 4 As at 2.46 Å. At a charge of 0, with two unpaired electrons and 67% of the atoms' spin on three As and one Ag, it has 4 As at 2.53 to 2.60 Å, where Al had 4 As at 2.46 Å. At a charge of −1 the defect has the localised hole. 28% of its orbital is on one Ag, with 52% in all on three As, up to 6.2 Å away. The Ag's 4 bonds to As, of 2.52 to 2.55 Å, lengthen by 0.00 Å.", "The following capture's numbers are only for information, and aren't settled, since the carrier is loosely trapped, and in an earlier test in GaN such a one's emission came out 0.8 eV too low, or 23% of its gap. At a charge of −1 the defect can capture an electron from the conduction-band bottom, which frees 0.75 eV. The atoms then move, by 1.4 amu^½ Å in mass-weighted distance, and give 0.19 eV to phonons, so the emission peaks at 0.57 eV. That relaxation includes its change of +0.02 eV from the first supercell to the larger one in r²SCAN, since that cell changed the two charges' energies unequally. Of the first supercell's 0.17 eV, 0.04 eV is the correction for the cell's size, mostly for the ions' polarisation beyond it. The motion and its forces are only those within the cell. By the forces that set off that motion, the phonons' mean energy is 40 meV, and so the Huang–Rhys factor is 4.7. That makes the band 0.20 eV wide at half its height in the cold, and 0.25 eV at 300 K. The two states' parabolas cross 0.43 eV up, which is the classical barrier to capture without light. Any error in HSE06's gap passes into these energies.", "Where Ag has a partly filled d or f shell, its levels are less sure, since r²SCAN misplaces such a shell.", "These numbers aren't settled, and are only for information. With the Fermi level at the valence-band top, the formation energy came out at 2.18 eV at a charge of +2 and 2.16 eV at +1. Counted from the valence-band top, the runs put the level (0/−1) at 0.75 eV.", "With the Fermi level less than 0.08 eV below the conduction-band bottom its energy is below zero, so it would form until it had pushed the Fermi level back.", "In GaN, two holes that spread as far over their neighbours as this one still came out about 0.2 eV too deep, or 6% of its gap, in the larger supercell. The charge −1 is stable by only 0.29 eV, which is within this method's error, so it may not be stable at all.", "The chemical potentials rest on energies at 0 K in r²SCAN, by our DFT code, of the elements, the host and any competing phases, each relaxed within its symmetry and searched for lower magnetic states in small cells. Those phases were picked from lists of known and predicted crystals by earlier calculations and learned potentials' estimates, so one may have been missed. Unmeasured cells that seem to be only the host with a little of the guest weren't counted.", "Only the nearest neighbours are listed, so longer bonds may be left out."], "on HSE06": ["Our DFT code then relaxed the perfect cell and eight of the defect's structures in HSE06, on the same lattice. The perfect cell's atoms hardly moved. The valence-band top is the perfect cell's highest level, moved by HSE06's step from its k-point to the true top, and the gap of 2.1 eV is HSE06's by our DFT code.", "At each structure's end our DFT code searched for a lower electronic state, with the net spin free. The atoms were held in that search, so it can miss a state that is lower only once they have moved. For the states that count it found none more than 0.03 eV lower.", "At a charge of +1 the defect was also relaxed from this hybrid's state at a charge of 0, with a further hole put on another As nearby, which gave the state that counts, whose gain on relaxing is from there. It takes the larger supercell's change at 0, whatever is said of its own charge.", "With r²SCAN, VASP also relaxed the states that are stable or nearly so in a larger supercell, of 128 atoms whose images lie 16.1 Å apart, and corrected them likewise. That changed their energies by +0.09 eV at +2, +0.17 eV at +1, +0.10 eV at 0, +0.13 eV at −1 and −0.08 eV at −2. HSE06 wasn't run in that cell, and its energies at those charges are given the same changes. A still larger cell might move a level by up to as much again, either way. Any other charge takes the change of the nearest one that was repeated without a trapped carrier. Where its own hole is spread and not trapped, that state takes the change of the one without it.", "As the Fermi level rises through the gap, the defect's charge goes from 0 to −1, then −2. (0/−1) lies 0.76 eV above the valence-band top and 1.33 eV below the conduction-band bottom. (−1/−2) lies 1.10 eV above the valence-band top and 0.98 eV below the conduction-band bottom. No positive state was found to be stable in the gap (though the crossing (+1/0) lies only 0.05 eV inside the valence band).", "Counting from the valence-band top, the study from r²SCAN's energies, in the same gap, has (0/−1) unsettled at 0.75 eV; (−1/−2) at 1.34 eV. That study's energy at a charge of −1 isn't plain r²SCAN's, whose self-interaction tends to spread a carrier. The trapped hole's energy is taken from its orbital, as calculated in the same structure without that carrier.", "At a charge of −2, it has 4 As at 2.51 to 2.54 Å, where Al had 4 As at 2.46 Å. At a charge of −1, with one unpaired electron and 65% of the atoms' spin on two As and one Ag, it has 4 As at 2.52 to 2.56 Å, where Al had 4 As at 2.46 Å. At a charge of 0, with two unpaired electrons and 62% of the atoms' spin on three As and one Ag, it has 4 As at 2.53 to 2.60 Å, where Al had 4 As at 2.46 Å.", "The defect's own relaxation in HSE06 gained 0.02 eV at +2, 0.60 eV at +1, 0.00 eV at 0, 0.00 eV at −1 and 0.00 eV at −2. With self-interaction taken out, the study in r²SCAN traps a hole 1.34 eV from the valence-band top, at a charge of −1. Methods can differ by half an eV or more on such a carrier, even on one structure.", "At a charge of −1 the defect can capture an electron from the conduction-band bottom, which frees 0.98 eV. The atoms then move, by 1.5 amu^½ Å in mass-weighted distance, and give 0.19 eV to phonons, so the emission peaks at 0.80 eV. That relaxation includes its change of +0.02 eV from the first supercell to the larger one in r²SCAN, since that cell changed the two charges' energies unequally. Of the first supercell's 0.17 eV, 0.04 eV is the correction for the cell's size, mostly for the ions' polarisation beyond it. The motion and its forces are only those within the cell. By the forces that set off that motion, the phonons' mean energy is 40 meV, and so the Huang–Rhys factor is 4.7. That makes the band 0.20 eV wide at half its height in the cold, and 0.25 eV at 300 K. The two states' parabolas cross 0.84 eV up, which is the classical barrier to capture without light. Any error in HSE06's gap passes into these energies. Stiff modes rule the phonons' mean energy, so the Huang–Rhys factor is a lower bound. This isn't the light of a transition within Ag's own d or f shells, which wasn't calculated. This hybrid's light, as it's calculated here, wasn't checked against measurement.", "Where Ag has a partly filled d or f shell, its levels are less sure, since its starting structures and spins come from semilocal functionals, and a hybrid too can misplace such a shell.", "These further numbers aren't settled. Another state at a charge of +1 isn't counted, since a carrier has a wide orbital, which in so small a cell gains too much by exchange with itself. If it is counted, then by HSE06's own states, at +2, +1, 0, −1 and −2, (+1/0) lies 0.05 eV above the valence-band top. The energy of so spread a hole depends on the cell. At its one k-point, the perfect crystal's highest filled level lies 0.12 eV below the valence-band top, and the hole gains up to 0.11 eV by exchange with itself.", "The search can miss holes that are trapped on separate anions, and the hybrid was given a further start for them only where its notes say so, on one choice of atoms. So a state with several holes may lie lower than any here, by some tenths of an eV or more, which would move or add levels on the valence band's side.", "A further hole began with its spin parallel to the others. ", "Only the nearest neighbours are listed, so longer bonds may be left out."], "on DD-RSH-CAM": ["Our DFT code then relaxed the perfect cell and seven of the defect's structures in DD-RSH-CAM, on the same lattice. The perfect cell's atoms hardly moved. The valence-band top is the perfect cell's highest level, moved by DD-RSH-CAM's step from its k-point to the true top, and the gap of 2.2 eV is DD-RSH-CAM's by our DFT code. DD-RSH-CAM's share of exact exchange falls from 100% at short range to 12% at long range, which is the inverse of the crystal's electronic permittivity, and is half way between at 0.4 Å.", "At each structure's end our DFT code searched for a lower electronic state, with the net spin free. The atoms were held in that search, so it can miss a state that is lower only once they have moved. For the states that count it found none more than 0.03 eV lower.", "With r²SCAN, VASP also relaxed the states that are stable or nearly so in a larger supercell, of 128 atoms whose images lie 16.1 Å apart, and corrected them likewise. That changed their energies by +0.09 eV at +2, +0.17 eV at +1, +0.10 eV at 0, +0.13 eV at −1 and −0.08 eV at −2. DD-RSH-CAM wasn't run in that cell, and its energies at those charges are given the same changes. A still larger cell might move a level by up to as much again, either way. Any other charge takes the change of the nearest one that was repeated without a trapped carrier. Where its own hole is spread and not trapped, that state takes the change of the one without it.", "Its levels in DD-RSH-CAM aren't settled, since at a charge of +1 a carrier has a wide orbital, which in so small a cell gains up to 0.2 eV too much by exchange with itself.", "Counting from the valence-band top, the study from r²SCAN's energies, in HSE06's gap of 2.1 eV, has (0/−1) unsettled at 0.75 eV; (−1/−2) at 1.34 eV. That puts (−1/−2) 0.75 eV below HSE06's conduction-band bottom. That study's energy at a charge of −1 isn't plain r²SCAN's, whose self-interaction tends to spread a carrier. The trapped hole's energy is taken from its orbital, as calculated in the same structure without that carrier.", "These further numbers aren't settled. By DD-RSH-CAM's own states, at +2, +1, 0, −1 and −2, (+1/0) lies 0.14 eV above the valence-band top, (0/−1) lies 0.86 eV above the valence-band top and (−1/−2) lies 1.05 eV below the conduction-band bottom. The energy of so spread a hole depends on the cell. At its one k-point, the perfect crystal's highest filled level lies 0.12 eV below the valence-band top, and the hole gains up to 0.21 eV by exchange with itself."]}, "run_times": ["HSE06 single point, with a search for lower states, in our DFT code, 2 runs (54 atoms): 56 to 132 s each on 8 vCPUs (AMD EPYC).", "HSE06 relaxation, with a search for lower states, in our DFT code, 9 runs (54 atoms): 67 to 1,758 s each on 8 vCPUs (AMD EPYC, Intel Xeon).", "HSE06 band edges of the host in our DFT code (2 atoms): 9 s on 16 vCPUs (Intel Xeon).", "DD-RSH-CAM single point, with a search for lower states, in our DFT code (54 atoms): 579 s on 8 vCPUs (Intel Xeon).", "DD-RSH-CAM relaxation, with a search for lower states, in our DFT code, 8 runs (54 atoms): 252 to 3,842 s each on 8 vCPUs (AMD EPYC, Intel Xeon).", "DD-RSH-CAM band edges of the host in our DFT code (2 atoms): 17 s on 16 vCPUs (Intel Xeon).", "HSE06 single point of a reference in our DFT code, 2 runs (1 atoms): 9 s each on 8 vCPUs (AMD EPYC).", "r²SCAN single point, with a search for lower states, in our DFT code, 4 runs (54 atoms): 44 to 131 s each on 8 vCPUs (AMD EPYC, Intel Xeon).", "r²SCAN single point of a reference in our DFT code, 2 runs (1 atoms): 3 to 5 s each on 8 vCPUs (AMD EPYC)."]}